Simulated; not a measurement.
{"formula": "NiS2", "space_group": "Pa-3", "property": "a structure, formation energy and energy above competing phases from up to four learned potentials", "method": {"name": "a look by learned potentials, starting from the crystal as relaxed in r²SCAN", "program": "UPET 0.3.1; MACE 0.3.16; ASE 3.30", "run_in": "the learned potential PET-OMATPES", "as_run": ["Learned potentials relaxed the crystal again, with its symmetry kept, so the structure and all values here come from their relaxations and not from DFT's. They give no moments and no gap. This is PET-OMATPES's structure."], "in_general": "Up to four learned potentials, and not DFT, relax the crystal, its elements and its likeliest competing phases: PET-MAD 1.6 and PET-OMATPES, which learned r²SCAN, and PET-OMat and MACE-MPA-0, which learned PBE. The first that suits it gives the values. None has dispersion or tells magnetic orders apart. For nine in ten dense, nonmagnetic crystals, volume was within 1% of r²SCAN's, and energy above competing phases within 25 meV per atom. ASE relaxes each structure, and our own scripts compare their energies. A gas is taken as a solid, with a fixed correction to r²SCAN's gas in the potentials that learned that functional."}, "notes": ["potential | learned from | space group | volume (Å³ per atom) | formation energy (eV per atom) | height above the lowest mixture (meV per atom) | height above the formula's lowest other listed structure (meV per atom)", "Fixed settings of the potentials' relaxations of a crystal and its competing phases, unless a run says otherwise: BFGS moves the atoms and the cell together, in steps of up to 0.15 Å, until the forces are under 0.003 eV/Å or ten energies in a row lie within 0.04 meV per atom. It stops after 300 steps, or fewer in a cell of over 20 atoms, and has then settled only if its energy moved by under 2 meV per atom in the last fifth of those steps."], "values": {"volume_in_a_learned_potential_at_its_own_relaxed_structure_in_Å³_per_atom": 15.38, "formation_energy_in_a_learned_potential_at_its_own_relaxed_structures_in_eV_per_atom": -0.398, "energy_above_competing_phases_in_a_learned_potential_at_its_own_relaxed_structures_in_meV_per_atom": -29}, "structure": {"cell": {"a": 5.695}, "sites": [["Ni", "4a", 0, 0, 0], ["S", "8c", 0.3953, 0.3953, 0.3953]], "relaxed_in": "r²SCAN", "starting_structure": "a measured one from the Crystallography Open Database"}, "notes_on_the_results": {"notes": ["Learned potentials relaxed the crystal again, with its symmetry kept, so the structure and all values here come from their relaxations and not from DFT's. They give no moments and no gap. This is PET-OMATPES's structure.", "Relaxed NiS₂: space group Pa-3, 12 atoms in the primitive cell, 15.38 Å³ per atom, 4.42 g/cm³", "{\"group\": \"Pa-3\", \"cell\": {\"a\": 5.694}, \"sites\": [[\"Ni\", \"4a\", 0, 0, 0], [\"S\", \"8c\", 0.395, 0.395, 0.395]]}", "Neighbours: Ni has 6 S at 2.40 Å [NiS₆ octahedron, angles 86 to 94°]. S has 1 S at 2.07 Å and 3 Ni at 2.40 Å.", "PET-OMATPES | r²SCAN | Pa-3 | 15.38 | −0.398 | −29 | −23", "PET-OMat | PBE | Pa-3 | 14.76 | −0.243 | 49 | −4", "MACE-MPA-0 | PBE | Pa-3 | 14.74 | −0.233 | 58 | −1", "Each potential's energies are on its own scale. It relaxed the elements too, and the listed phases that were likeliest to compete: 3 compounds of other formulas and one other structure of this formula. In PET-OMATPES the energy above these competing phases is −29 meV per atom, which is the height above the mixture.", "PET-MAD is left out, since it learned from calculations without spin. Given the above, the following numbers count as no result, and can be far off. PET-MAD gave a volume of 14.68 Å³ per atom, a formation energy of −0.352 eV per atom, a height of 75 meV per atom above the lowest mixture and a height of 4 meV per atom above the formula's lowest other listed structure.", "In each potential, the lowest mixture is 78% Ni₃S₄ (from the Materials Project, space group Fd-3m) and 22% elemental S (space group Fddd), by atoms. In each potential, the formula's lowest other listed structure is NiS₂ (from the Materials Project, space group Pnnm).", "Relaxing the crystal took 4 steps in PET-OMATPES (from PET-OMat's result), 5 steps in PET-OMat and 3 steps in MACE-MPA-0."]}, "run_times": {"this_calculation": ["The learned potentials MACE-MPA-0, PET-MAD, PET-OMat and PET-OMATPES, relaxation in each, 9 runs: from 16 s (12 atoms) to 1.9 min (32 atoms) on 4 vCPUs, summing to 4.5 min."]}}